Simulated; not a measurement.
{"formula": "Zr3AuN", "space_group": "Cmcm", "property": "relaxed structure and formation energy", "method": {"name": "r²SCAN", "program": "our DFT code", "known_error": "On compounds other than oxides and halides in our tests, it missed measured formation enthalpies by 0.06 eV per atom and volumes by 1.6% on average. Its competing phases and elements may have used any of our builds. Put on one zero, their energies agreed within 0.13 meV per atom in nine of ten, but about one magnetic run in fifty ended in another state."}, "notes": ["A learned potential took the relaxation's first steps, and DFT finished it. No distortion of lower symmetry was looked for, except any that an order of spins or orbitals brings, so the crystal may be unstable against one.", "The values with spin–orbit coupling rest on a further run, with no atom moved. All the others leave it out. In our tests on six compounds, our DFT code and VASP differed by 0.01 eV per atom on average in the coupling's effect on the formation energy.", "The hull is built from a list of measured and predicted phases of these elements, in the same method. Most of those were relaxed by a learned potential and then loosely by DFT, which in a few left the potential's cell as it was.", "In our tests the cohesive energies of 22 transition metals missed by 0.4 eV per atom on average, and a compound carries its elements' errors in proportion.", "The states at the Fermi level are averaged over about 0.1 eV.", "A label such as Zr1 counts that element's sites, in the structure's order.", "The formation energy is relative to ω-Zr (lower in r²SCAN than its usual form), fcc Au and N₂ molecules.", "Our list of phases has no other structure of this formula, so none was compared."], "structure": {"cell": {"a": 3.371, "b": 11.534, "c": 9.031}, "sites": [["Zr", "4c", 0, 0.048, 0.25], ["Zr", "8f", 0, 0.3746, 0.0483], ["Au", "4c", 0, 0.751, 0.25], ["N", "4a", 0, 0, 0]], "relaxed_in": "r²SCAN", "before_relaxation": {"source": "a calculated one from the Open Quantum Materials Database", "space_group": "Cmcm", "cell": {"a": 3.372, "b": 11.623, "c": 9.076}, "sites": [["Zr", "4c", 0, 0.0461, 0.25], ["Zr", "8f", 0, 0.3751, 0.0478], ["Au", "4c", 0, 0.7498, 0.25], ["N", "4a", 0, 0, 0]]}}, "values": {"formation_energy_eV_per_atom": -1.151, "energy_above_hull_meV_per_atom": 0, "cohesive_energy_eV_per_atom": 6.21, "band_gap_eV": 0.0, "states_at_fermi_level_per_eV_per_atom": 0.63, "unenhanced_sommerfeld_coefficient_mJ_per_K2_per_mol_of_atoms": 1.48, "density_g_per_cm3": 9.17, "volume_Å3_per_atom": 17.56, "magnetic_order": "none", "formation_energy_with_spin_orbit_eV_per_atom": -1.174, "band_gap_with_spin_orbit_eV": 0.0, "states_at_fermi_level_with_spin_orbit_per_eV_per_atom": 0.63, "dimensions_of_bonding": 3, "is_polar": false, "nearest_neighbours_Å": {"Zr–N": 2.26, "Zr–Au": 2.86}, "neighbours": {"Zr1": "2 N at 2.32 Å (152° apart), 3 Au (2 at 2.89 and 1 at 3.42 Å) and 10 Zr (4 at 3.19, 4 at 3.30 and 2 at 3.37 Å)", "Zr2": "2 N at 2.26 Å (96° apart), 3 Au (2 at 2.86 and 1 at 3.06 Å) and 10 Zr at 3.02 to 3.64 Å", "Au": "9 Zr at 2.86 to 3.42 Å and 2 Au at 3.37 Å", "N": "6 Zr (4 at 2.26 and 2 at 2.32 Å) [NZr₆ octahedron, angles 84 to 96°]"}, "lowest_mixture_of_other_formulas": [{"formula": "Zr2AuN", "space_group": "Cmcm", "share_of_atoms": 0.533, "formation_energy_eV_per_atom": -1.321, "structure_is_from": "Alexandria"}, {"formula": "Zr3Au", "space_group": "Pm-3n", "share_of_atoms": 0.267, "formation_energy_eV_per_atom": -0.375, "structure_is_from": "the Materials Project"}, {"formula": "Zr2N", "space_group": "P4_2/mnm", "share_of_atoms": 0.2, "formation_energy_eV_per_atom": -1.38, "structure_is_from": "the Materials Project"}], "energy_above_that_mixture_meV_per_atom": -70}, "notes_on_the_results": {"notes": ["The relaxed crystal is itself among the listed phases, one from Alexandria.", "No lower state came from starting with parallel or opposed spins."]}, "run_times": {"relaxation_and_ground_state": ["The learned potential PET-MAD, first guess at the structure, which DFT may not use (10 atoms): 10 s on 4 vCPUs (AMD EPYC).", "Our DFT code, r²SCAN single point, 10 runs (10 atoms): from 9 s (180 k-points, light settings) to 28 s (180 k-points, spin-polarised, light settings) on 4 vCPUs (AMD EPYC), summing to 3.2 min.", "Our DFT code, r²SCAN single point, 3 runs (spin-polarised, light settings): from 9 s (10 atoms, 180 k-points) to 18 s (20 atoms, 96 k-points) on 16 vCPUs (AMD EPYC), summing to 41 s.", "Our DFT code, r²SCAN relaxation (10 atoms, 288 k-points, 7 steps): 13 s on 16 vCPUs (AMD EPYC).", "Our DFT code, r²SCAN single point with band energies (10 atoms, 288 k-points, bands at 242 k-points): 7 s on 16 vCPUs (AMD EPYC).", "Our DFT code, r²SCAN single point with density of states (10 atoms, 108 k-points, 864-point k-mesh for the density of states): 10 s on 16 vCPUs (AMD EPYC).", "Our DFT code, r²SCAN+SOC single point with density of states (10 atoms, 108 k-points, 864-point k-mesh for the density of states): 22 s on 16 vCPUs (AMD EPYC).", "Together these used 38 vCPU-minutes."]}}